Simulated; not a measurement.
{"formula": "Ag2V3TeS6", "space_group": "Pm", "property": "vacancy", "of": {"defect": "Ag vacancy", "charge": 0}, "method": {"name": "r²SCAN supercell, relaxed in a fixed cell", "program": "dft", "known_error": "In 25 pure metals the vacancy's energy was 0.3 eV from the measured one on average and up to 1.1 eV off; no alloy or metallic compound was checked, and of magnetic compounds only two oxides, whose O vacancies were 0.3 and 0.9 eV too high."}, "notes": ["An element's sites are numbered in the order in which the structure lists them.", "The values leave out spin–orbit coupling.", "The remaining notes are on the crystal's structure and ground state.", "The crystal's structure is within 0.1 Å of space group Amm2."], "caution": "The crystal's structure or ground state is in some doubt; see the notes after the results.", "values": {"formation_energy_with_its_atom_put_in_its_element_eV": null, "element_as": null, "change_of_net_moment_muB": null}, "structure": {"cell": {"a": 5.583, "b": 8.03, "c": 5.586, "beta": 119.97}, "sites": [["Ag", "1a", 0, 0, 0], ["Ag", "1a", 0.3302, 0, 0.6595], ["V", "1b", 0.0125, 0.5, 0.3503], ["V", "1b", 0.3318, 0.5, 0.0039], ["V", "1b", 0.677, 0.5, 0.6962], ["Te", "1a", 0.6735, 0, 0.351], ["S", "2c", 0.0071, 0.3175, 0.0165], ["S", "2c", 0.3413, 0.317, 0.6826], ["S", "2c", 0.6728, 0.3282, 0.3515]], "relaxed_in": "r²SCAN", "starting_structure": "a measured one from the Crystallography Open Database"}, "ground_state": {"method": "r²SCAN", "program": "dft", "energy_above_hull_meV_per_atom": 0, "magnetic_order": "antiferromagnetic"}, "notes_on_the_results": {"notes": ["Its energy isn't settled. Of the 21 atoms over 5.4 Å away, it moves 1 by more than the 0.5 Å that is allowed. The largest such move is Ag's 0.55 Å, so the supercell may be too small for it, or the crystal unstable. In a supercell of 48 atoms that repeats every 9.8 Å, the calculation gave 0.42 eV for the vacancy on Ag1, against fcc Ag (space group Fm-3m). The cell's net moment changed by 0.20 μB. A lone vacancy's energy in this crystal may be very different, so nothing here counts as a value. A learned potential (PET-OMat) gave DFT its first guess.", "The remaining notes are on the crystal's structure and ground state.", "The crystal's relaxation began in space group P-62m with 12 atoms in the primitive cell, and didn't keep that symmetry.", "DFT often gives a metal weak moments that the real one lacks, so this one's may not be real.", "Against the structure on which the magnetic orders were first compared, the lowest one's relaxation strains the crystal by up to 1.1% and shifts atoms by up to 0.10 Å.", "The ground state's bands, in r²SCAN, touch or overlap only slightly, and that functional can close a real gap."]}, "run_times": {"this_property": ["The learned potential PET-OMat, relaxations of a supercell with a vacancy (47 atoms, 2 defect positions): 59 s on 16 vCPUs (Intel Xeon).", "r²SCAN relaxation in a fixed cell, 6 runs (3×3×3 k-mesh, spin-polarised): from 1.8 min (47 atoms, 7 steps) to 2.4 min (48 atoms, 6 steps) on 16 vCPUs (AMD EPYC), summing to 13 min.", "r²SCAN single point, 7 runs (spin-polarised): from 25 s (24 atoms, 54 k-points) to 6.3 min (48 atoms, 189 k-points) on 16 vCPUs (AMD EPYC), summing to 21 min.", "Together these used 9.3 vCPU-hours.", "Its runs, timed or not, include those on the perfect crystal, but not any shared ones behind its element's energy."]}}